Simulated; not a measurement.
{"material": "WB₂ on 3C-SiC(110)", "family": "contacts to silicon carbide", "design": {"semiconductor": "3C-SiC", "face": "(110)", "contact": "WB2"}, "name": "WB₂ on 3C-SiC(110)", "semiconductor": "3C-SiC", "semiconductor_face": "(110)", "contact": "WB2", "contact_structure": "relaxed from COD 1510852", "contact_space_group": "P6_3/mmc", "spin": "none, so any magnetic order is left out", "terminating_element": null, "segregated_element": null, "method": "Periodic cells of alternating semiconductor and contact, each with two interfaces and its own orientation of the contact, which takes the strain. The learned potential PET-MAD chose each cell's endings and arrangement. Our DFT code then relaxed all but the semiconductor's middle in r²SCAN (PAW, 480 eV). A barrier joins r²SCAN's Fermi level to the bulk's HSE06 band edges through the electrostatic potential in that middle, with spin–orbit coupling in the valence edge. It and the interface energy are means of the cell's two interfaces. The interface energy is against the bulk semiconductor and the strained contact, whose strain energy is the learned potential's, at the chemical potentials given, which are in the middle of any range that is left free, and against the pure element for any added atoms. That with no reservoir has each cell at the potentials that favour it least, of those that the two crystals allow. A relaxation has settled once its forces are under 0.12 eV/Å and the next step promises under 0.03 eV, or once they are under 0.35 eV/Å and two steps have gained under 0.03 eV.", "check_against_measurements": {"summary": "This method failed its comparison with measurements on such contacts. Against 8 published barriers of cleanly laid or reacted contacts on bare 6H-SiC, it was 0.39 eV off (root mean square), and 0.18 eV too high on average. Seven more, on oxygen-covered 3C-SiC, were 0.71 eV too low. Over all 15, the difference between two contacts was 0.51 eV off, which is worse than the 0.41 eV of predicting none, and had the right sign in only 12 of 23 pairs that differ by 0.2 eV or more. Most compounds, and interface energies, are unchecked. The calculated gaps are 0.11 to 0.14 eV under the measured ones in Hara's thesis (Kyoto University). So these values are this method's, and aren't known to be a real contact's.", "properties": {}}, "notes": ["with one cell, the barrier is that of the arrangement found, and another search could give a different one", "every interface is clean and at 0 K; the search lets the outer 3 to 4 Å of each crystal mix, which for a reactive metal can take up most or all of the contact, as that may be only 11 Å thick", "the search is short and can miss the lowest arrangement, and the barriers have no image lowering or band bending", "the k-mesh is shifted to leave out the zone's centre, so states at a band's very edge aren't sampled; a negative barrier means that the Fermi level lies in the band, and its size is rough", "VASP supplied the band edges' small steps from the k-mesh to the true extrema, and the spin–orbit shift"], "electron_barrier_eV": 0.74, "hole_barrier_eV": 1.48, "hse06_band_gap_eV": 2.22, "interface_energy_J_per_m2": 3.23, "interface_energy_with_no_reservoir_J_per_m2": 3.42, "values_are": "means over the cells", "cells_without_a_result": 0, "barrier_standard_error_eV": 0.27, "barrier_standard_error_is": "from the 0.27 eV by which such a contact's cells usually scatter", "chemical_potentials_against_the_elements_eV": {"Si": -0.36, "C": -0.36, "W": -0.5, "B": -0.25}, "cells": [{"contact_face": "(0001)", "contact_strains_percent": [4.3, -6.5], "area_angstrom2": 53.6, "formula": "C60B97Si60W46", "electron_barrier_eV": 0.74, "hole_barrier_eV": 1.48, "interface_energy_J_per_m2": 3.23, "rough_electron_barriers_at_the_semiconductors_upper_and_lower_faces_from_the_field_in_its_middle_eV": [0.96, 0.53], "k_mesh": [6, 4, 1], "largest_force_eV_per_angstrom": 0.041, "relaxation_settled": true, "thickest_mixed_layer_angstrom": 0.0, "contact_atoms": 143, "contact_atoms_over_3.6_angstrom_from_the_semiconductors": 114, "structure_from_the_learned_potential": {"lattice_angstrom": [[3.079, 4.354, 0.0], [-9.236, 4.354, 0.0], [3.989, 0.992, 47.865]], "species": ["B", "B", "B", "B", "B", "B", "B", "W", "W", "W", "W", "W", "W", "W", "B", "B", "B", "B", "B", "B", "B", "B", "B", "B", "B", "B", "B", "Si", "C", "C", "Si", "C", "Si", "C", "Si", "Si", "Si", "C", "C", "C", "C", "Si", "Si", "Si", "C", "C", "Si", "Si", "C", "Si", "C", "Si", "C", "C", "C", "C", "Si", "Si", "Si", "Si", "C", "Si", "C", "Si", "C", "Si", "C", "Si", "C", "Si", "C", "Si", "C", "Si", "C", "Si", "C", "Si", "C", "Si", "C", "Si", "C", "Si", "C", "Si", "C", "Si", "C", "Si", "C", "Si", "C", "Si", "C", "Si", "C", "Si", "C", "Si", "C", "Si", "C", "Si", "C", "Si", "C", "Si", "C", "Si", "C", "Si", "C", "Si", "C", "Si", "C", "Si", "C", "Si", "C", "Si", "C", "Si", "C", "Si", "C", "Si", "Si", "C", "C", "C", "Si", "C", "Si", "C", "C", "Si", "Si", "C", "Si", "Si", "C", "Si", "C", "C", "Si", "W", "W", "W", "W", "B", "B", "B", "B", "B", "B", "B", "B", "B", "B", "B", "B", "B", "B", "W", "W", "W", "W", "W", "W", "W", "B", "B", "B", "B", "B", "B", "B", "B", "B", "B", "B", "B", "B", "B", "W", "W", "W", "W", "W", "W", "W", "B", "B", "B", "B", "B", "B", "B", "B", "B", "B", "B", "B", "B", "B", "W", "W", "W", "W", "W", "W", "W", "B", "B", "B", "B", "B", "B", "B", "B", "B", "B", "B", "B", "B", "B", "W", "W", "W", "W", "W", "W", "W", "B", "B", "B", "B", "B", "B", "B", "B", "B", "B", "B", "B", "B", "B", "W", "W", "W", "W", "W", "W", "W", "B", "B", "B", "B", "B", "B", "B"], "cartesian_positions_angstrom": [[-1.434, 3.805, -16.644], [-3.643, 5.672, -16.616], [-4.064, 2.552, -16.622], [1.194, 5.046, -16.593], [-6.281, 4.401, -16.577], [0.738, 1.926, -16.565], [-5.861, 7.526, -16.56], [-3.112, 4.034, -15.148], [-0.479, 5.261, -15.031], [-0.948, 2.204, -15.016], [-5.338, 5.85, -15.009], [-5.688, 2.7, -14.994], [-7.916, 4.568, -14.96], [1.701, 3.404, -14.937], [-1.587, 3.92, -13.655], [-4.611, 4.183, -13.639], [-4.27, 7.246, -13.531], [-0.373, 0.555, -13.497], [0.692, 1.871, -13.501], [-6.941, 5.954, -13.383], [1.084, 5.194, -13.357], [-3.749, 5.653, -13.352], [-1.986, 5.534, -13.242], [-5.933, 7.605, -13.181], [0.018, 3.679, -13.144], [-6.211, 4.218, -13.075], [-3.066, 4.116, -12.791], [-1.631, 2.05, -11.601], [-0.05, 3.166, -11.586], [-6.125, 7.557, -11.537], [-4.661, 2.228, -11.541], [-6.139, 3.453, -11.512], [1.547, 2.185, -11.475], [-3.098, 3.229, -11.48], [-4.508, 6.656, -11.43], [-0.043, 4.328, -10.062], [-0.002, 0.007, -10.039], [-1.568, 1.028, -10.03], [-1.557, 5.443, -10.02], [-7.703, 5.44, -9.992], [-4.558, 5.467, -9.994], [-3.06, 4.335, -9.983], [-6.124, 4.437, -9.975], [-1.552, 2.149, -8.488], [-0.023, 3.253, -8.497], [-6.153, 7.621, -8.49], [-4.616, 2.174, -8.472], [1.528, 2.191, -8.46], [-6.136, 3.296, -8.467], [-4.592, 6.561, -8.453], [-3.077, 3.252, -8.455], [-0.01, 4.344, -6.944], [-1.545, 1.076, -6.938], [-7.697, 5.447, -6.93], [-1.543, 5.44, -6.93], [-4.607, 5.454, -6.927], [-0.0, 0.0, -6.936], [-3.076, 4.349, -6.924], [-6.148, 4.369, -6.922], [-4.614, 6.536, -5.384], [-6.153, 3.271, -5.389], [-1.539, 6.529, -5.389], [-3.08, 3.262, -5.387], [-7.698, 6.533, -5.387], [-6.156, 7.62, -5.393], [-1.542, 2.171, -5.394], [-0.004, 3.262, -5.395], [-6.157, 4.354, -3.848], [-4.618, 5.442, -3.848], [-3.079, 4.354, -3.848], [-1.539, 5.442, -3.848], [-9.236, 4.354, -3.848], [-7.696, 5.442, -3.848], [0.0, 4.354, -3.848], [-1.539, 1.088, -3.848], [-4.618, 6.531, -2.309], [-6.157, 3.265, -2.309], [-4.618, 2.177, -2.309], [-3.079, 3.265, -2.309], [-7.696, 6.531, -2.309], [-6.157, 7.619, -2.309], [-1.539, 2.177, -2.309], [0.0, 3.265, -2.309], [-6.157, 4.354, -0.77], [-4.618, 5.442, -0.77], [-3.079, 4.354, -0.77], [-1.539, 5.442, -0.77], [-6.157, 8.708, -0.77], [-7.696, 5.442, -0.77], [0.0, 4.354, -0.77], [-1.539, 1.088, -0.77], [-4.618, 6.531, 0.77], [-6.157, 3.265, 0.77], [-4.618, 2.177, 0.77], [-3.079, 3.265, 0.77], [-7.696, 6.531, 0.77], [-6.157, 7.619, 0.77], [-1.539, 2.177, 0.77], [0.0, 3.265, 0.77], [-6.157, 4.354, 2.309], [-4.618, 5.442, 2.309], [-3.079, 4.354, 2.309], [-1.539, 5.442, 2.309], [-9.236, 4.354, 2.309], [-7.696, 5.442, 2.309], [0.0, 4.354, 2.309], [-1.539, 1.088, 2.309], [-4.618, 6.531, 3.848], [-6.157, 3.265, 3.848], [-4.618, 2.177, 3.848], [-3.079, 3.265, 3.848], [-7.696, 6.531, 3.848], [-6.157, 7.619, 3.848], [-1.539, 2.177, 3.848], [0.0, 3.265, 3.848], [-6.157, 4.35, 5.411], [-4.621, 5.448, 5.402], [-3.083, 4.362, 5.392], [-1.539, 5.446, 5.384], [-9.235, 4.342, 5.407], [-7.696, 5.434, 5.4], [0.004, 4.356, 5.366], [-1.537, 1.084, 5.367], [-1.532, 2.19, 6.877], [0.01, 3.257, 6.877], [-4.626, 2.193, 6.918], [-3.081, 3.274, 6.935], [-7.691, 6.509, 6.952], [-4.62, 6.525, 6.968], [-6.159, 7.608, 6.964], [-6.161, 3.272, 6.966], [-1.529, 1.068, 8.371], [0.006, 4.381, 8.371], [-1.541, 5.419, 8.422], [-3.093, 4.374, 8.496], [-4.63, 5.459, 8.52], [-7.69, 5.401, 8.525], [-6.156, 8.675, 8.542], [-6.139, 4.316, 8.577], [-0.008, 3.308, 9.809], [-1.473, 2.203, 9.826], [-4.576, 2.137, 9.947], [-3.115, 3.296, 9.99], [1.485, 2.216, 10.015], [-6.102, 3.209, 10.135], [-6.194, 7.654, 10.16], [-4.638, 6.501, 10.174], [-0.455, 0.392, 11.779], [-4.914, 4.185, 11.81], [-0.074, 3.492, 11.867], [-2.792, 2.278, 11.882], [-5.531, 5.827, 13.25], [-3.844, 5.661, 13.253], [-2.93, 7.108, 13.266], [-0.751, 5.191, 13.281], [1.563, 3.274, 13.293], [-6.025, 7.463, 13.313], [-8.148, 4.549, 13.316], [-3.31, 4.014, 13.321], [-6.526, 4.399, 13.323], [0.562, 1.842, 13.326], [-1.688, 3.754, 13.365], [0.947, 4.951, 13.372], [-4.377, 2.502, 13.382], [-1.109, 2.084, 13.392], [-4.93, 4.184, 14.945], [-4.479, 7.27, 14.953], [-0.527, 0.415, 14.958], [-2.291, 5.406, 14.957], [-7.118, 6.03, 14.956], [-2.739, 2.291, 14.977], [-0.087, 3.529, 14.989], [-4.388, 2.506, 16.536], [-1.748, 3.74, 16.531], [-6.58, 4.366, 16.528], [-3.95, 5.613, 16.532], [0.452, 1.876, 16.532], [-6.145, 7.476, 16.532], [0.887, 4.988, 16.535], [-2.292, 5.403, 17.184], [-2.732, 2.291, 17.2], [-4.487, 7.27, 17.181], [-4.929, 4.16, 17.194], [-0.534, 0.426, 17.196], [-7.128, 6.023, 17.184], [-0.092, 3.534, 17.2], [-4.391, 2.502, 18.752], [-1.752, 3.745, 18.758], [-6.588, 4.368, 18.748], [-3.95, 5.612, 18.749], [0.449, 1.876, 18.754], [-6.148, 7.477, 18.748], [0.888, 4.989, 18.758], [-2.915, 7.063, 20.381], [-3.355, 3.953, 20.382], [-8.191, 4.573, 20.38], [-5.552, 5.818, 20.379], [-1.155, 2.086, 20.382], [1.485, 3.329, 20.381], [-0.716, 5.196, 20.383], [-2.36, 5.408, 20.382], [-2.8, 2.298, 20.384], [-4.558, 7.273, 20.38], [-4.998, 4.164, 20.382], [-0.598, 0.43, 20.384], [-7.196, 6.028, 20.381], [-0.159, 3.541, 20.384], [-4.39, 2.508, 22.012], [-1.751, 3.752, 22.012], [-6.588, 4.374, 22.012], [-3.95, 5.618, 22.012], [0.449, 1.886, 22.011], [-6.148, 7.483, 22.011], [0.888, 4.996, 22.011], [-2.293, 5.408, 23.577], [-2.732, 2.299, 23.575], [-4.491, 7.275, 23.577], [-4.931, 4.165, 23.577], [-0.533, 0.433, 23.574], [-7.13, 6.031, 23.576], [-0.094, 3.543, 23.575], [-4.39, 2.504, 24.229], [-1.751, 3.748, 24.23], [-6.588, 4.37, 24.229], [-3.95, 5.614, 24.229], [0.449, 1.883, 24.229], [-6.148, 7.48, 24.229], [0.888, 4.993, 24.23], [-2.296, 5.41, 25.796], [-2.737, 2.299, 25.794], [-4.49, 7.274, 25.796], [-4.933, 4.166, 25.797], [-0.532, 0.432, 25.792], [-7.127, 6.03, 25.794], [-0.096, 3.542, 25.793], [-2.891, 7.073, 27.436], [-3.334, 3.968, 27.432], [-8.156, 4.58, 27.421], [-5.522, 5.827, 27.431], [-1.129, 2.097, 27.416], [1.516, 3.338, 27.418], [-0.695, 5.21, 27.426], [-4.329, 2.513, 27.428], [-1.69, 3.756, 27.417], [-6.515, 4.373, 27.434], [-3.881, 5.621, 27.438], [0.52, 1.884, 27.415], [-6.073, 7.48, 27.428], [0.951, 4.997, 27.412], [-2.298, 5.411, 29.072], [-2.739, 2.314, 29.039], [-4.488, 7.274, 29.08], [-4.938, 4.17, 29.079], [-0.526, 0.438, 29.024], [-7.125, 6.03, 29.053], [-0.096, 3.543, 29.025], [-4.4, 2.511, 30.631], [-1.746, 3.752, 30.616], [-6.596, 4.375, 30.657], [-3.959, 5.608, 30.654], [0.459, 1.889, 30.597], [-6.152, 7.482, 30.616], [0.887, 4.997, 30.543]]}, "structure_relaxed_in_r2scan": {"lattice_angstrom": [[3.079, 4.354, 0.0], [-9.236, 4.354, 0.0], [3.969, 0.935, 47.863]], "species": ["B", "B", "B", "B", "B", "B", "B", "W", "W", "W", "W", "W", "W", "W", "B", "B", "B", "B", "B", "B", "B", "B", "B", "B", "B", "B", "B", "Si", "C", "C", "Si", "C", "Si", "C", "Si", "Si", "Si", "C", "C", "C", "C", "Si", "Si", "Si", "C", "C", "Si", "Si", "C", "Si", "C", "Si", "C", "C", "C", "C", "Si", "Si", "Si", "Si", "C", "Si", "C", "Si", "C", "Si", "C", "Si", "C", "Si", "C", "Si", "C", "Si", "C", "Si", "C", "Si", "C", "Si", "C", "Si", "C", "Si", "C", "Si", "C", "Si", "C", "Si", "C", "Si", "C", "Si", "C", "Si", "C", "Si", "C", "Si", "C", "Si", "C", "Si", "C", "Si", "C", "Si", "C", "Si", "C", "Si", "C", "Si", "C", "Si", "C", "Si", "C", "Si", "C", "Si", "C", "Si", "C", "Si", "C", "Si", "Si", "C", "C", "C", "Si", "C", "Si", "C", "C", "Si", "Si", "C", "Si", "Si", "C", "Si", "C", "C", "Si", "W", "W", "W", "W", "B", "B", "B", "B", "B", "B", "B", "B", "B", "B", "B", "B", "B", "B", "W", "W", "W", "W", "W", "W", "W", "B", "B", "B", "B", "B", "B", "B", "B", "B", "B", "B", "B", "B", "B", "W", "W", "W", "W", "W", "W", "W", "B", "B", "B", "B", "B", "B", "B", "B", "B", "B", "B", "B", "B", "B", "W", "W", "W", "W", "W", "W", "W", "B", "B", "B", "B", "B", "B", "B", "B", "B", "B", "B", "B", "B", "B", "W", "W", "W", "W", "W", "W", "W", "B", "B", "B", "B", "B", "B", "B", "B", "B", "B", "B", "B", "B", "B", "W", "W", "W", "W", "W", "W", "W", "B", "B", "B", "B", "B", "B", "B"], "cartesian_positions_angstrom": [[-1.43, 3.846, -16.637], [-3.627, 5.725, -16.612], [-4.057, 2.591, -16.603], [1.196, 5.09, -16.59], [-6.264, 4.469, -16.588], [0.742, 1.974, -16.564], [-5.849, 7.584, -16.578], [-3.138, 4.09, -15.126], [-0.486, 5.304, -15.037], [-0.968, 2.226, -15.008], [-5.34, 5.965, -15.054], [-5.662, 2.78, -14.969], [-7.889, 4.633, -14.996], [1.705, 3.426, -14.923], [-1.584, 3.934, -13.681], [-4.658, 4.276, -13.625], [-4.298, 7.306, -13.576], [-0.365, 0.593, -13.531], [0.699, 1.884, -13.508], [-6.928, 5.934, -13.377], [1.077, 5.205, -13.353], [-3.76, 5.723, -13.332], [-2.014, 5.55, -13.263], [-5.93, 7.667, -13.192], [0.012, 3.715, -13.136], [-6.228, 4.225, -12.98], [-3.076, 4.171, -12.77], [-1.633, 2.054, -11.601], [-0.051, 3.168, -11.579], [-6.11, 7.525, -11.542], [-4.66, 2.229, -11.534], [-6.137, 3.41, -11.479], [1.545, 2.169, -11.485], [-3.099, 3.247, -11.498], [-4.505, 6.612, -11.426], [-0.038, 4.318, -10.059], [0.001, -0.012, -10.049], [-1.565, 1.025, -10.032], [-1.553, 5.44, -10.018], [-7.703, 5.428, -9.994], [-4.563, 5.45, -9.972], [-3.062, 4.334, -9.976], [-6.127, 4.414, -9.959], [-1.548, 2.14, -8.486], [-0.023, 3.247, -8.494], [-6.155, 7.613, -8.491], [-4.616, 2.171, -8.466], [1.528, 2.183, -8.467], [-6.14, 3.284, -8.451], [-4.596, 6.552, -8.446], [-3.072, 3.242, -8.456], [-0.01, 4.339, -6.942], [-1.544, 1.07, -6.937], [-7.698, 5.442, -6.932], [-1.542, 5.435, -6.929], [-4.608, 5.446, -6.922], [-0.001, -0.006, -6.938], [-3.075, 4.343, -6.922], [-6.149, 4.363, -6.915], [-4.614, 6.533, -5.382], [-6.154, 3.268, -5.385], [-1.539, 6.527, -5.387], [-3.078, 3.26, -5.386], [-7.698, 6.53, -5.388], [-6.156, 7.617, -5.394], [-1.541, 2.168, -5.393], [-0.004, 3.26, -5.395], [-6.157, 4.354, -3.848], [-4.618, 5.442, -3.848], [-3.079, 4.354, -3.848], [-1.539, 5.442, -3.848], [-9.236, 4.354, -3.848], [-7.696, 5.442, -3.848], [0.0, 4.354, -3.848], [-1.539, 1.088, -3.848], [-4.618, 6.531, -2.309], [-6.157, 3.265, -2.309], [-4.618, 2.177, -2.309], [-3.079, 3.265, -2.309], [-7.696, 6.531, -2.309], [-6.157, 7.619, -2.309], [-1.539, 2.177, -2.309], [0.0, 3.265, -2.309], [-6.157, 4.354, -0.77], [-4.618, 5.442, -0.77], [-3.079, 4.354, -0.77], [-1.539, 5.442, -0.77], [-6.157, 8.708, -0.77], [-7.696, 5.442, -0.77], [0.0, 4.354, -0.77], [-1.539, 1.088, -0.77], [-4.618, 6.531, 0.77], [-6.157, 3.265, 0.77], [-4.618, 2.177, 0.77], [-3.079, 3.265, 0.77], [-7.696, 6.531, 0.77], [-6.157, 7.619, 0.77], [-1.539, 2.177, 0.77], [0.0, 3.265, 0.77], [-6.157, 4.354, 2.309], [-4.618, 5.442, 2.309], [-3.079, 4.354, 2.309], [-1.539, 5.442, 2.309], [-9.236, 4.354, 2.309], [-7.696, 5.442, 2.309], [0.0, 4.354, 2.309], [-1.539, 1.088, 2.309], [-4.618, 6.531, 3.848], [-6.157, 3.265, 3.848], [-4.618, 2.177, 3.848], [-3.079, 3.265, 3.848], [-7.696, 6.531, 3.848], [-6.157, 7.619, 3.848], [-1.539, 2.177, 3.848], [0.0, 3.265, 3.848], [-6.149, 4.352, 5.407], [-4.61, 5.446, 5.397], [-3.074, 4.361, 5.39], [-1.53, 5.446, 5.386], [-9.225, 4.344, 5.403], [-7.688, 5.436, 5.398], [0.013, 4.358, 5.369], [-1.528, 1.085, 5.366], [-1.514, 2.192, 6.878], [0.026, 3.265, 6.887], [-4.61, 2.195, 6.921], [-3.063, 3.273, 6.931], [-7.675, 6.515, 6.949], [-4.599, 6.522, 6.962], [-6.137, 7.602, 6.954], [-6.145, 3.272, 6.96], [-1.495, 1.066, 8.364], [0.031, 4.396, 8.381], [-1.518, 5.431, 8.437], [-3.058, 4.365, 8.486], [-4.598, 5.453, 8.522], [-7.666, 5.405, 8.514], [-6.128, 8.67, 8.52], [-6.118, 4.323, 8.56], [0.038, 3.318, 9.82], [-1.397, 2.189, 9.815], [-4.563, 2.165, 9.946], [-3.026, 3.232, 9.963], [1.511, 2.216, 10.006], [-6.076, 3.234, 10.128], [-6.178, 7.674, 10.151], [-4.621, 6.502, 10.171], [-0.44, 0.4, 11.812], [-5.012, 4.21, 11.87], [-0.071, 3.524, 11.898], [-2.821, 2.304, 11.864], [-5.547, 5.855, 13.27], [-3.882, 5.667, 13.247], [-2.964, 7.114, 13.286], [-0.754, 5.201, 13.266], [1.554, 3.291, 13.271], [-6.042, 7.486, 13.31], [-8.157, 4.572, 13.346], [-3.347, 4.027, 13.284], [-6.545, 4.412, 13.362], [0.554, 1.879, 13.297], [-1.716, 3.773, 13.325], [0.941, 4.979, 13.356], [-4.413, 2.498, 13.358], [-1.115, 2.103, 13.36], [-4.943, 4.185, 14.947], [-4.5, 7.277, 14.949], [-0.55, 0.411, 14.958], [-2.318, 5.373, 14.94], [-7.152, 6.054, 14.95], [-2.755, 2.293, 14.958], [-0.124, 3.52, 14.992], [-4.414, 2.505, 16.531], [-1.772, 3.744, 16.527], [-6.612, 4.368, 16.532], [-3.978, 5.61, 16.533], [0.418, 1.878, 16.528], [-6.176, 7.489, 16.535], [0.854, 4.984, 16.531], [-2.313, 5.408, 17.168], [-2.754, 2.295, 17.174], [-4.514, 7.272, 17.157], [-4.952, 4.163, 17.166], [-0.558, 0.429, 17.171], [-7.153, 6.027, 17.163], [-0.118, 3.538, 17.178], [-4.421, 2.498, 18.744], [-1.783, 3.76, 18.756], [-6.621, 4.371, 18.746], [-3.972, 5.628, 18.751], [0.415, 1.879, 18.755], [-6.179, 7.482, 18.754], [0.859, 4.992, 18.758], [-2.951, 7.065, 20.374], [-3.39, 3.958, 20.369], [-8.227, 4.572, 20.375], [-5.59, 5.816, 20.369], [-1.192, 2.087, 20.374], [1.447, 3.329, 20.379], [-0.752, 5.198, 20.38], [-2.391, 5.41, 20.384], [-2.831, 2.302, 20.378], [-4.59, 7.272, 20.373], [-5.03, 4.164, 20.371], [-0.63, 0.43, 20.378], [-7.227, 6.028, 20.373], [-0.192, 3.541, 20.377], [-4.418, 2.511, 22.005], [-1.778, 3.748, 22.009], [-6.617, 4.372, 22.012], [-3.98, 5.615, 22.015], [0.421, 1.878, 22.006], [-6.174, 7.482, 22.009], [0.859, 4.996, 22.004], [-2.302, 5.41, 23.581], [-2.739, 2.301, 23.581], [-4.498, 7.274, 23.583], [-4.939, 4.167, 23.583], [-0.54, 0.432, 23.579], [-7.136, 6.03, 23.58], [-0.103, 3.543, 23.576], [-4.41, 2.507, 24.219], [-1.772, 3.752, 24.22], [-6.608, 4.372, 24.221], [-3.97, 5.617, 24.223], [0.428, 1.885, 24.22], [-6.17, 7.483, 24.224], [0.868, 4.996, 24.22], [-2.297, 5.417, 25.799], [-2.738, 2.302, 25.794], [-4.491, 7.281, 25.797], [-4.936, 4.166, 25.802], [-0.534, 0.438, 25.789], [-7.132, 6.029, 25.799], [-0.092, 3.543, 25.79], [-2.886, 7.069, 27.443], [-3.328, 3.964, 27.434], [-8.156, 4.578, 27.423], [-5.521, 5.826, 27.429], [-1.124, 2.094, 27.42], [1.517, 3.333, 27.42], [-0.686, 5.204, 27.427], [-4.328, 2.508, 27.428], [-1.688, 3.752, 27.406], [-6.52, 4.369, 27.44], [-3.883, 5.618, 27.434], [0.515, 1.881, 27.421], [-6.08, 7.478, 27.432], [0.952, 4.994, 27.414], [-2.296, 5.391, 29.054], [-2.738, 2.31, 29.035], [-4.502, 7.258, 29.074], [-4.942, 4.167, 29.07], [-0.532, 0.424, 29.028], [-7.134, 6.014, 29.054], [-0.106, 3.536, 29.016], [-4.4, 2.511, 30.626], [-1.752, 3.753, 30.652], [-6.619, 4.364, 30.687], [-3.965, 5.615, 30.659], [0.442, 1.88, 30.634], [-6.169, 7.474, 30.647], [0.875, 4.984, 30.58]]}}], "notes_on_the_results": {"notes": ["the search could add or remove atoms at the chemical potentials given, as if from a reservoir, and the interface energy includes what that gained; had the two crystals been their only source, with pure elements left over, the same cells would give 3.42 J/m², or less if those elements reacted in turn"]}, "run_times": ["structure search with the learned potential PET-MAD (263 atoms): 1,245 s on 16 vCPUs (AMD EPYC).", "r²SCAN relaxation in our DFT code (263 atoms): 519 s on 16 vCPUs (AMD EPYC).", "r²SCAN single point in our DFT code (263 atoms): 5,769 s on 16 vCPUs (AMD EPYC)."]}